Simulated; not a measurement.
{"material": "amorphous Si₇₀B₁₉Zr₁₁ oxynitride with 12% N", "family": "silicate glasses and oxynitrides", "design": {"base": "Si", "second": "Zr", "second_percent": 11, "third": "B", "third_percent": 19, "fourth": null, "fourth_percent": 0, "nitrogen": 12}, "nominal_atomic_percent": {"B": 6.79, "N": 7.71, "O": 56.54, "Si": 25.03, "Zr": 3.93}, "method": "One cell of this glass, which learned potentials quenched from the melt and DFT then relaxed. One cell's values scatter about the glass's. Springs kept the hot anions from pairing. So fast a quench leaves more disorder than a real glass has, and the composition may really crystallise or unmix. VASP then calculated the cells in r²SCAN+rVV10 at one k-point, without spin. A cell counts as relaxed if no force is over 0.15 eV/Å. A learned potential proposes how the ions follow a strain or a field, and directions in which it slides are pinned. That can leave one cell's modulus a fifth too high. The moduli are Voigt's averages, an upper bound. Neighbours are counted within 1.32 times the cation's usual distance to its three nearest anions, and their means are over the cations. The mean bond length averages each kind of bond's median. The formation energy is from the elements' crystals and molecules, whose runs had their own cutoff and k-meshes, with no correction. The electrons' responses are plain r²SCAN's. The spectrum is of independent electrons on a finer mesh, with the empty bands raised by HSE06's shift. Tauc's line is fitted where α is 30,000 to 200,000 per cm, and no gap is given where it ends well below the cells' lowest transitions. The index is at 633 nm, from ε∞ in a finite field, with that spectrum's dispersion.", "check_against_measurements": {"summary": "Against measurements on dense films and bulk glasses of oxides and oxynitrides, this method's mean error, and its root-mean-square error in a change, were: density 1% low and 5% (45 cases); Young's modulus 18% low and 21% (29 cases); index 1% high and 3% (34 cases); dielectric constant κ 3% low and 37% (76 cases); Tauc gap 13% low and 23% (31 cases, and 1 with no value). Over amorphous materials of all sorts, they were 1% high and 2% for 50 bond lengths, and 1% high and 13% for 53 coordination numbers. No formation energy or thermal conductivity was compared.", "properties": {"density": {"bar": "met", "least_change_taken_as_resolved": "12%"}, "Young's modulus": {"bar": "missed, with an error in a change of 21% (23% among films), against a bar of 11% and 64% for predicting no change", "least_change_taken_as_resolved": "26%"}, "refractive index": {"bar": "missed, with an error in a change of 4.1% among films, against a bar of 3.5% and 19% for predicting no change", "least_change_taken_as_resolved": "7%"}, "dielectric constant κ": {"bar": "missed, with an error in a change of 37% (45% among films), against a bar of 15% and 90% for predicting no change", "least_change_taken_as_resolved": "45%"}, "Tauc gap": {"bar": "missed, with an error in a change of 23%, against a bar of 9% and 39% for predicting no change", "least_change_taken_as_resolved": "26%"}, "mean bond length": {"bar": "missed, with an error in a change of 2.7% among films, against a bar of 2% and 22% for predicting no change", "least_change_taken_as_resolved": "4%"}, "mean coordination number": {"bar": "missed, with an error in a change of 13% (15% among films), against a bar of 10% and 69% for predicting no change", "least_change_taken_as_resolved": "17%"}}}, "caution": "Some of these results are doubtful; see the notes after them.", "atoms_in_the_cell": {"B": 6, "N": 8, "O": 55, "Si": 25, "Zr": 4}, "density_g_per_cm3": 2.588, "youngs_modulus_gpa": 68.986, "mean_coordination": 3.886, "mean_bond_length_angstrom": 1.653, "formation_energy_ev_per_atom": -2.696, "static_dielectric_constant": 5.421, "refractive_index": 1.601, "tauc_gap_ev": 5.15, "bulk_modulus_gpa": 43.62, "shear_modulus_gpa": 27.898, "electronic_dielectric_constant": 2.519, "hse06_gap_between_levels_at_gamma_ev": 5.101, "failures": [], "structure_from_the_learned_potential": {"cubic_cell_side_angstrom": 11.149, "positions_angstrom": {"B": [[5.674, 4.461, 7.44], [5.78, 6.153, 1.264], [4.624, 9.778, 9.028], [7.909, 11.105, 6.052], [0.573, 4.396, 5.92], [7.496, 8.624, 5.169]], "N": [[5.472, 4.657, 8.859], [6.922, 0.403, 7.097], [3.511, 10.397, 5.028], [1.061, 7.737, 9.164], [0.05, 6.491, 0.475], [3.299, 0.303, 2.748], [3.298, 9.476, 9.31], [5.766, 3.149, 6.8]], "O": [[9.304, 10.638, 10.415], [10.614, 7.371, 7.006], [3.81, 6.794, 9.057], [6.251, 2.091, 9.163], [10.886, 1.919, 7.218], [5.884, 10.903, 3.347], [10.524, 9.703, 8.212], [0.748, 6.972, 3.047], [8.347, 2.614, 7.544], [1.849, 2.935, 8.705], [10.593, 8.858, 1.79], [0.835, 4.524, 2.159], [7.918, 9.485, 8.484], [4.737, 5.761, 2.04], [1.725, 4.465, 10.793], [8.997, 0.73, 5.815], [8.772, 3.505, 2.642], [7.98, 5.344, 4.258], [5.935, 5.571, 6.662], [5.065, 9.621, 7.624], [3.701, 3.393, 2.317], [2.801, 5.467, 3.713], [5.0, 4.322, 4.374], [4.042, 3.052, 10.454], [6.581, 3.778, 0.026], [2.208, 0.945, 7.146], [8.498, 1.632, 0.317], [6.439, 7.131, 8.676], [5.481, 1.042, 1.055], [8.453, 5.932, 7.299], [7.004, 6.333, 1.872], [7.789, 9.951, 5.328], [0.845, 10.434, 3.502], [10.316, 5.818, 9.16], [1.507, 3.404, 6.123], [7.047, 7.946, 6.263], [10.211, 0.195, 1.674], [2.049, 1.86, 0.065], [0.459, 5.061, 4.755], [7.099, 2.803, 4.489], [5.706, 10.425, 9.602], [10.282, 3.983, 0.169], [7.637, 7.987, 3.961], [1.466, 10.291, 0.926], [9.509, 3.221, 5.225], [10.874, 4.722, 6.948], [2.819, 8.788, 2.93], [4.762, 1.685, 4.78], [5.176, 9.574, 1.144], [1.532, 9.061, 6.803], [5.6, 6.387, 11.068], [9.634, 8.104, 10.058], [9.396, 6.643, 2.493], [2.776, 7.626, 0.098], [7.645, 10.566, 1.385]], "Si": [[0.237, 10.269, 1.966], [8.917, 0.137, 0.696], [4.497, 0.281, 4.022], [8.375, 3.75, 4.17], [5.6, 3.362, 9.97], [1.326, 2.286, 7.312], [2.46, 10.199, 3.647], [5.296, 6.272, 9.48], [2.356, 3.082, 10.22], [9.333, 9.503, 9.304], [0.446, 4.808, 0.599], [4.088, 4.737, 3.103], [6.813, 2.054, 7.64], [6.552, 10.281, 8.175], [1.234, 5.484, 3.413], [7.951, 6.587, 3.185], [0.381, 8.489, 7.758], [5.616, 3.019, 5.091], [10.884, 7.049, 10.065], [2.717, 7.88, 9.649], [7.007, 6.66, 7.216], [10.766, 7.281, 1.939], [9.478, 2.151, 6.465], [10.045, 5.951, 7.571], [6.067, 10.801, 1.693]], "Zr": [[3.626, 1.746, 1.32], [2.994, 10.315, 7.003], [3.207, 9.26, 1.072], [8.467, 3.47, 0.732]]}}, "structure_relaxed_by_dft": {"cubic_cell_side_angstrom": 11.087, "positions_angstrom": {"B": [[5.649, 4.436, 7.399], [5.78, 6.063, 1.238], [4.622, 9.705, 9.121], [7.822, 11.018, 5.978], [0.56, 4.359, 5.88], [7.39, 8.57, 5.072]], "N": [[5.482, 4.624, 8.821], [6.812, 0.374, 7.014], [3.509, 10.335, 4.977], [1.061, 7.701, 9.133], [0.011, 6.487, 0.494], [3.261, 0.315, 2.738], [3.353, 9.378, 9.537], [5.73, 3.13, 6.759]], "O": [[9.235, 10.714, 10.28], [10.581, 7.344, 6.956], [3.801, 6.741, 8.995], [6.188, 2.053, 9.128], [10.844, 1.848, 7.216], [5.861, 10.889, 3.291], [10.51, 9.687, 8.15], [0.771, 6.972, 3.043], [8.298, 2.541, 7.537], [1.829, 2.968, 8.62], [10.478, 8.848, 1.803], [0.838, 4.517, 2.149], [7.901, 9.443, 8.386], [4.719, 5.761, 2.023], [1.708, 4.503, 10.711], [8.947, 0.669, 5.805], [8.801, 3.482, 2.657], [7.952, 5.279, 4.291], [5.872, 5.552, 6.615], [5.006, 9.509, 7.667], [3.703, 3.368, 2.273], [2.799, 5.425, 3.72], [5.038, 4.311, 4.307], [3.975, 3.036, 10.364], [6.464, 3.759, 0.093], [2.265, 0.94, 7.114], [8.408, 1.733, 0.333], [6.43, 7.105, 8.615], [5.36, 0.982, 0.962], [8.408, 5.896, 7.204], [7.04, 6.093, 1.834], [7.687, 9.896, 5.207], [0.821, 10.389, 3.487], [10.196, 5.835, 9.123], [1.478, 3.341, 6.034], [6.987, 7.918, 6.2], [10.171, 0.262, 1.614], [1.943, 1.888, 0.038], [0.427, 5.054, 4.733], [7.098, 2.733, 4.478], [5.736, 10.393, 9.589], [10.219, 3.979, 0.152], [7.475, 7.895, 3.875], [1.47, 10.217, 0.922], [9.498, 3.171, 5.246], [10.847, 4.692, 6.947], [2.809, 8.727, 2.905], [4.718, 1.695, 4.752], [5.185, 9.437, 1.157], [1.601, 9.004, 6.787], [5.615, 6.378, 11.001], [9.586, 8.148, 10.032], [9.369, 6.597, 2.559], [2.736, 7.45, 0.161], [7.609, 10.554, 1.329]], "Si": [[0.219, 10.242, 1.945], [8.862, 0.232, 0.651], [4.473, 0.305, 3.976], [8.374, 3.692, 4.183], [5.547, 3.326, 9.933], [1.335, 2.255, 7.255], [2.437, 10.135, 3.608], [5.297, 6.238, 9.42], [2.302, 3.106, 10.14], [9.3, 9.52, 9.229], [0.434, 4.815, 0.598], [4.077, 4.71, 3.069], [6.748, 2.017, 7.603], [6.507, 10.205, 8.129], [1.231, 5.475, 3.408], [7.905, 6.487, 3.183], [0.413, 8.455, 7.717], [5.609, 3.005, 5.051], [10.798, 7.052, 10.029], [2.704, 7.776, 9.657], [6.965, 6.629, 7.144], [10.699, 7.277, 1.961], [9.438, 2.079, 6.465], [9.992, 5.929, 7.52], [6.025, 10.73, 1.64]], "Zr": [[3.522, 1.717, 1.278], [3.066, 10.253, 6.925], [3.209, 9.142, 1.021], [8.394, 3.572, 0.763]]}}, "notes_on_the_results": {"known_limit": "Over the 6 cells of amorphous Si₇₀B₁₉Zr₁₁ oxynitride with 12% N, 4 of the 40 B atoms have only two neighbours. The learned potential's fast quench often leaves such atoms, so boron's coordination here, and the properties that depend on it, needn't be a real glass's."}, "run_times": ["melt and quench on the learned potential PET-MAD-S 1.6 (with VASP's single points, to correct its pressure), 6 runs (98 to 101 atoms): 3,990 to 5,802 s each on 4 vCPUs (Intel Xeon).", "r²SCAN+rVV10 relaxation in VASP, 6 runs (98 to 101 atoms): 298 to 869 s each on 16 vCPUs (AMD EPYC, Intel Xeon).", "r²SCAN response to a field in VASP, 4 runs (98 atoms): 903 to 2,129 s each on 16 vCPUs (AMD EPYC, Intel Xeon).", "r²SCAN response to a field in VASP (again, by damped steps, as the Born charges had missed their sum rule), 3 runs (98 atoms): 2,029 to 3,596 s each on 16 vCPUs (AMD EPYC).", "r²SCAN+rVV10 force constants in VASP, 4 runs (98 atoms): 436 to 615 s each on 16 vCPUs (AMD EPYC, Intel Xeon).", "r²SCAN+rVV10 elastic constants in VASP, 6 runs (98 to 101 atoms): 774 to 1,184 s each on 16 vCPUs (AMD EPYC, Intel Xeon).", "HSE06 levels in VASP, 4 runs (98 atoms): 137 to 241 s each on 16 vCPUs (AMD EPYC, Intel Xeon).", "r²SCAN optical spectrum in VASP, 4 runs (98 atoms): 457 to 730 s each on 16 vCPUs (AMD EPYC, Intel Xeon)."]}